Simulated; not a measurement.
{"step": "Ir(CH2CHCH2)3* → Ir(CH2CHCH2)2(CH2CCH2)* + H*", "covered_by": "CH3C*, 8 in the cell, or 5.0 a nm²", "face": "Ir(111)", "about": "Part of a network of reactions for the thermal atomic layer deposition of Ir on itself. The slab was cut from the crystal at rev-vdW-DF2's lattice (a = 3.859 Å), and is 11.1 Å thick, with its lowest 67% of atoms held. In rev-vdW-DF2's tests of this slab with Cl, CO and an adatom, a finer k-mesh than the energies' moved an energy of adsorption by up to 0.02 eV (1.0%), a wider cell (where the site was the same) by 0.05 eV (2.3%), and more held layers by 0.06 eV (2.9%), where the percentages are of those energies' mean size.", "method": "Plane-wave PAW DFT in our DFT code. rev-vdW-DF2 made the structures and vibrations, from starts that learned potentials proposed, and r²SCAN+rVV10, optB88-vdW and RPBE are single points on those structures. optB88-vdW is close kin to rev-vdW-DF2, so their agreement shows little. RPBE has no dispersion, so it binds large fragments too weakly, to the slab and to each other. A star marks what is adsorbed. Energies are electronic, with no zero-point energy unless they say so. PET-MAD ran with D3 dispersion. The slab is Ir150, with its lowest 100 atoms held, in a cell of 1.61 nm² by 32.5 Å, with a dipole correction. Its k-mesh is 2×2 shifted for structures and 3×3 shifted for energies, which are extrapolated from a Gaussian smearing of 0.2 eV. Each energy had a search for lower electronic states. rev-vdW-DF2's also tested for a magnet, and the other methods have spin only where it found one. In a bond or a structure the slab's atoms are marked (s) and the layer's (l), and z is from the slab's highest atom under the layer alone. Atoms count as bonded within 1.22 times the sum of their covalent radii plus 0.1 Å, and hollows of different stacking aren't told apart. Wavenumbers are with the slab held still, so by the reduced mass the stretch of a bond to one of its atoms is too low, by up to about half where that atom is much the lighter. The layer is held still too, so the stretch of a heavy atom's bond to one of its light atoms can be several times too low. The layer's copies are spectators, and whatever the equation names is added to them. Every structure has that same count, which stay whole on the slab but are arranged anew, and its energy is taken against the layer alone, as its own search arranged it, which needn't be the lowest way. What is added can squeeze the spectators into the rest of a small cell, which can cost more than on a wide face at this coverage. Only a metal atom that is added, bare or in a complex, may bond to spectators, and not if one of its ligands is their like. Any other bond to one counts as another species, and so as another step. Whether such a layer would form, or last at a process's temperature, isn't tested here. Each reactant and product is at its lowest found, in a cell of its own with the whole layer. But Ir(CH2CHCH2)3* was sought by landing the free molecule, so a lower form may lie behind a barrier. A path may pass through such a form, and the values still count from the given one.", "the_layer_alone_in_rev-vdW-DF2": {"copies_by_their_bonds": {"C to 3 Ir": 8}}, "search": "The learned potential PET-MAD began 18 scans and 40 guesses with the bonds half made, tried tops in 64 further arrangements of the spectators, and refined the lowest. DFT tried 2 of its lowest paths, and a lower one may exist. Moves between sites, of the spectators too, are taken to be faster than the step.", "known_errors": ["Against 15 barriers of small molecules on Ru, Rh, Ir and NiAl, derived from measurements (three are those of functionals that match molecular beams, one of them RPBE), the mean absolute error was 0.41 eV (46% of the mean size) in rev-vdW-DF2, 0.50 (55%) in r²SCAN+rVV10, 0.35 (39%) in optB88-vdW and 0.16 (18%) in RPBE. On average rev-vdW-DF2 put the 7 from the gas 0.56 eV (77%) too low, the 5 splittings on the surface 0.29 eV (31%) too low and the 3 recombinations 0.28 eV (22%) too high. In rev-vdW-DF2, 29 differences between them of over 0.2 eV (0.87 on average) were 58% off, and 86% had the right sign. So rev-vdW-DF2 missed our pass mark (0.2 eV and 25%, with differences under 50% off and 85% right in sign). RPBE met it. Trends between faces are barely tested. No measured case had a halogen, a precursor or a large ligand, or was on Mo or a silicide.", "In all 26 whole reactions that were checked against tabulated enthalpies (of metal halides, carbonyls and RuO₄), all four methods put the way from the gaseous precursor to the film too far uphill, by a mean 1.6 to 1.9 eV a molecule (47% to 57% of the mean size). Their spread doesn't show this error, and how it's shared among the steps is unknown.", "That check is of clean faces. Among spectators only two values were checked, water's binding among O on Ru and CO's barrier to burning among O on Rh (with 0.44 of a layer, against the measured 0.5), and the mean absolute error was 0.18 eV (20% of the mean size) in rev-vdW-DF2, 0.33 (37%) in r²SCAN+rVV10, 0.18 (21%) in optB88-vdW and 0.27 (30%) in RPBE. These are too few for a pass.", "A lower arrangement may exist. A fragment that is no step's reactant has seldom had such a start.", "Of 161 random states and tops on covered faces, a search twice as long from another seed found one lower by over 0.1 eV for 29 (18%), by 1.12 eV at most, and only a higher one for 25. It found one for 1 of the 2 that had none.", "In 14 random cases with no spin in the narrower cells, VASP's r²SCAN+rVV10 gave the saddles' heights over their two ends within 0.008 eV of this program's on average (1.0% of their mean size), and 0.04 eV at worst."], "outcome": "The top is a saddle that was converged on DFT's forces, with a negative curvature along its mode. DFT relaxations from its two sides gave the structures before and after it. Those could stop at 0.05 eV/Å, so either may be a shelf and no true minimum.", "top_above_the_reactants_eV": {"covered": {"rev-vdW-DF2": 0.4, "r²SCAN+rVV10": 0.36, "optB88-vdW": 0.41, "RPBE": 0.56, "range": "0.20 eV, 46% of their mean size (0.05 eV without RPBE)"}, "clean": {"rev-vdW-DF2": 0.48, "r²SCAN+rVV10": 0.42, "optB88-vdW": 0.5, "RPBE": 0.49}}, "top_above_the_free_molecule_eV": {"covered": {"rev-vdW-DF2": -0.23, "r²SCAN+rVV10": -0.64, "optB88-vdW": -0.36, "RPBE": 2.07, "range": "2.71 eV, 328% of their mean size (0.41 eV without RPBE)", "signs": "differ, but only by RPBE's"}, "clean": {"rev-vdW-DF2": -1.0, "r²SCAN+rVV10": -1.38, "optB88-vdW": -1.03, "RPBE": 0.55}}, "top_above_the_products_eV": {"covered": {"rev-vdW-DF2": 2.36, "r²SCAN+rVV10": 2.68, "optB88-vdW": 2.15, "RPBE": 0.68, "range": "2.00 eV, 102% of their mean size (0.53 eV without RPBE)"}, "clean": {"rev-vdW-DF2": 3.28, "r²SCAN+rVV10": 3.57, "optB88-vdW": 3.13, "RPBE": 2.11}}, "reaction_energy_eV": {"covered": {"rev-vdW-DF2": -1.96, "r²SCAN+rVV10": -2.32, "optB88-vdW": -1.74, "RPBE": -0.12, "range": "2.20 eV, 143% of their mean size (0.58 eV without RPBE)", "signs": "agree"}, "clean": {"rev-vdW-DF2": -2.81, "r²SCAN+rVV10": -3.15, "optB88-vdW": -2.63, "RPBE": -1.61}}, "rise_of_the_top_from_the_clean_face_eV": {"rev-vdW-DF2": 0.77, "r²SCAN+rVV10": 0.75, "optB88-vdW": 0.68, "RPBE": 1.53, "range": "0.85 eV, 91% of their mean size (0.09 eV without RPBE)", "signs": "agree"}, "rates": {"about": "By transition-state theory, at kT/h over the highest in free energy of the top and the two sides, with no tunnelling, diffusion or count of equivalent paths. Where two fragments meet, a constant is per site, and is to be multiplied by both coverages. The adsorbate's atoms vibrate harmonically on a rigid slab, with imaginary modes and those under 50 cm⁻¹ raised to that, which understates the entropy of what is loosely bound. They leave out the layer's own vibrations and the entropy of its arrangements.", "°C": [200, 300, 400], "forward": {"rev-vdW-DF2_zero_point_change_to_the_top_eV": -0.14, "rev-vdW-DF2_prefactor_over_the_top_at_300_°C_per_s": "8.8e+12", "log10_rate_constant_per_s": {"rev-vdW-DF2": [10.1, 10.7, 11.1], "r²SCAN+rVV10": [10.5, 11.0, 11.4], "optB88-vdW": [10.0, 10.5, 11.0], "RPBE": [8.4, 9.3, 9.9], "range": [2.1, 1.7, 1.5], "range_without_RPBE": [0.5, 0.5, 0.4]}}, "backward": {"rev-vdW-DF2_zero_point_change_to_the_top_eV": -0.1, "rev-vdW-DF2_prefactor_over_the_top_at_300_°C_per_s": "1.1e+15", "log10_rate_constant_per_s": {"rev-vdW-DF2": [-9.1, -4.8, -1.8], "r²SCAN+rVV10": [-12.6, -7.7, -4.2], "optB88-vdW": [-7.0, -3.0, -0.3], "RPBE": [8.7, 9.9, 10.8], "range": [21.3, 17.6, 15.0], "range_without_RPBE": [5.6, 4.7, 3.9]}}, "from_the_gas": {"about": "Of an ideal gas that is trapped at every collision, and then either leaves or takes this step, on 15 sites a nm². It assumes a free way to where the path begins, which may be a ready hole in the layer, so the real chance may be orders of magnitude lower.", "collisions_per_site_and_s_at_10_Pa": [4500.0, 4100.0, 3800.0], "log10_chance_per_collision_if_the_way_in_is_free": {"rev-vdW-DF2": [-1.2, -1.8, -2.1], "r²SCAN+rVV10": [0.0, 0.0, -0.1], "optB88-vdW": [-0.2, -0.7, -1.2], "RPBE": [-25.7, -22.0, -19.4], "range": [25.7, 22.0, 19.3], "range_without_RPBE": [1.2, 1.8, 2.0]}}}, "in_rev-vdW-DF2": {"apart": {"Ir(CH2CHCH2)3*": "C to 1 Ir (×2)", "Ir(CH2CHCH2)2(CH2CCH2)*": "Ir to 3 Ir; C to 1 Ir (×4); C to 2 Ir", "H*": "H to 1 Ir"}, "along_the_path": {"before": {"eV_against_the_top_on_the_structures_mesh": -0.27, "parting_C13–H14_Å": 1.18, "bonded": "C to 1 Ir (×2); H to 1 Ir"}, "top": {"eV_against_the_top_on_the_structures_mesh": 0.0, "parting_C13–H14_Å": 1.71, "bonded": "C to 1 Ir (×2); H to 1 Ir"}, "after": {"eV_against_the_top_on_the_structures_mesh": -0.09, "parting_C13–H14_Å": 2.36, "bonded": "C to 1 Ir (×2); H to 1 Ir"}}, "at_the_top": {"bonds_to_the_slab_Å": {"C10–Ir(s)": [2.13], "H14–Ir(s)": [1.65], "C15–Ir(s)": [2.14]}, "own_bonds_Å": {"Ir1–C2": 2.27, "Ir1–C5": 2.13, "C2–C5": 1.41, "Ir1–C7": 2.1, "C5–C7": 1.45, "Ir1–C13": 1.97, "C10–C13": 1.47, "C13–C15": 1.45, "Ir1–C18": 2.35, "Ir1–C21": 2.19, "C18–C21": 1.4, "Ir1–C23": 2.17, "C21–C23": 1.44}, "bader_charge_e": -0.03, "bader_charges_e": {"Ir1": 0.59, "C2": -0.13, "C5": -0.08, "C7": -0.08, "C10": -0.14, "C13": -0.13, "C15": -0.1, "C18": -0.12, "C21": -0.08, "C23": -0.13}, "work_function_eV": {"the_layer_alone": 4.08, "with_it": 3.63}, "wavenumbers_cm-1": "360i 29 42 56 77 95 108 117 153 167 176 230 266 282 294 363 372 409 433 454 498 507 513 582 610 647 702 728 743 762 782 804 842 883 897 907 911 923 924 950 960 978 996 1001 1004 1012 1139 1163 1181 1208 1217 1239 1339 1370 1373 1382 1442 1450 1462 1491 1740 2745 2903 2947 2971 2992 2994 3015 3022 3022 3041 3069 3091 3091 3129", "to_the_nearest_spectators_Å": ["H12–H(l) 2.21", "H12–H(l) 2.41", "H16–H(l) 2.46"], "structure_Å": "Ir1 0.00 0.00 4.04; C2 -0.06 2.22 3.61; H3 -0.48 2.68 4.50; H4 -0.47 2.54 2.64; C5 1.24 1.68 3.62; H6 1.79 1.59 2.68; C7 1.69 0.99 4.81; H8 1.49 1.43 5.80; H9 2.63 0.44 4.75; C10 -0.60 -1.56 2.04; H11 -1.48 -0.98 2.40; H12 -0.66 -2.59 2.42; C13 0.68 -0.96 2.46; H14 0.61 0.46 1.50; C15 1.95 -1.54 2.06; H16 2.82 -1.02 2.47; H17 1.96 -2.60 2.38; C18 -1.18 0.31 6.06; H19 -2.05 0.97 6.07; H20 -0.38 0.55 6.76; C21 -1.30 -0.97 5.51; H22 -2.26 -1.27 5.06; C23 -0.14 -1.78 5.27; H24 0.68 -1.76 5.99; H25 -0.28 -2.75 4.78; Ir(s) -0.74 -1.64 -0.09; Ir(s) 0.61 0.72 -0.13; Ir(s) 2.02 -1.67 -0.08; H(l) -2.74 -2.79 3.13; H(l) -0.53 -4.95 2.94; H(l) 5.16 -0.61 3.13"}}, "notes": ["Ir(CH2CHCH2)3* is bound differently on the clean face (C to 1 Ir (×2)), so the two faces' values are of unlike states.", "Some of the clean face's values are from a cell of another width.", "The two faces' tops are bound in unlike ways, so their difference includes a change of path.", "In RPBE the reactant lies above the free molecule at this structure, so barriers and rates from that state mean little there."], "doubts": ["The barrier to getting through the layer from the gas has no estimate here, and may be what limits this step.", "Some of these results are doubtful; see the notes after them."], "notes_on_the_results": {"doubts": ["In rev-vdW-DF2 the minimum just after the top is shallow, and lies about 2.26 eV above the products' own states. The way on from there wasn't followed, so the barrier may be too low."]}, "run_times": ["a search for a fragment's layers with the learned potential PET-MAD (250 atoms): 7,870 s on 16 vCPUs (Intel Xeon).", "anneals by molecular dynamics, and relaxations with a learned potential, and not DFT (190 atoms): 175 s on one shared H100.", "relaxations with a learned potential, and not DFT (190 atoms): 2 s on one shared H100.", "rev-vdW-DF2 relaxation of a slab in our DFT code, 4 runs (190 atoms): 207 to 457 s each on 16 vCPUs (AMD EPYC, Intel Xeon).", "a run of our DFT code that needed more memory, 2 runs (190 atoms): 395 to 397 s each on 16 vCPUs (AMD EPYC).", "rev-vdW-DF2 single point on a slab in our DFT code, with a search for lower electronic states, 3 runs (190 to 215 atoms): 1,133 to 2,728 s each on 32 vCPUs (Intel Xeon).", "a search for a fragment's poses with the learned potential PET-MAD (175 atoms): 2,022 s on 16 vCPUs (AMD EPYC).", "a search for a step's saddles with the learned potential PET-MAD, 2 runs (175 to 215 atoms): 3,785 to 3,866 s each on 16 vCPUs (AMD EPYC).", "a search for a fragment's poses among spectators with the learned potential PET-MAD (215 atoms): 837 s on 16 vCPUs (Intel Xeon).", "rev-vdW-DF2 search for a saddle and its ends in our DFT code, with the learned potential PET-MAD choosing the steps (215 atoms): 2,550 s on 16 vCPUs (Intel Xeon).", "r²SCAN+rVV10 single point on a slab in our DFT code, with a search for lower electronic states (190 atoms): 1,416 s on 16 vCPUs (Intel Xeon).", "optB88-vdW single point on a slab in our DFT code, with a search for lower electronic states (190 atoms): 1,475 s on 16 vCPUs (Intel Xeon).", "RPBE single point on a slab in our DFT code, with a search for lower electronic states (190 atoms): 174 s on 16 vCPUs (AMD EPYC).", "rev-vdW-DF2 single point on a slab in our DFT code, with a search for lower electronic states (190 atoms): 326 s on 16 vCPUs (Intel Xeon).", "r²SCAN+rVV10 single point on a slab in our DFT code, with a search for lower electronic states (215 atoms): 564 s on 32 vCPUs (AMD EPYC).", "optB88-vdW single point on a slab in our DFT code, with a search for lower electronic states (215 atoms): 288 s on 32 vCPUs (Intel Xeon).", "RPBE single point on a slab in our DFT code, with a search for lower electronic states (215 atoms): 353 s on 32 vCPUs (Intel Xeon).", "rev-vdW-DF2 force constants of an adsorbate by finite differences in our DFT code, 5 runs (215 atoms): 1,946 to 3,535 s each on 16 vCPUs (AMD EPYC, Intel Xeon)."]}